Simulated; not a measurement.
{"formula": "Ga2TeS2", "space_group": "Cc", "property": "point defect", "of": {"defect": "Te vacancy"}, "method": {"name": "HSE06 supercell at one k-point, with the atoms held where r²SCAN+rVV10 left them after a search in PBEsol, and corrected for its size", "program": "VASP 6.6.1, with our DFT code for the band gap and the permittivities, and pydefect 0.10.1 for the correction", "known_error": "Seven anion vacancies' levels were 0.5 eV from measured ones on average."}, "notes": ["Charges from +2 to −4 were calculated, in a supercell of 50 atoms whose images lie 10.5 Å apart. There, at one mean-value k-point, away from Γ, VASP relaxed 19 defect structures with PBEsol, and then, with r²SCAN+rVV10, the best at each charge that the defect held. A relaxation stops, often at its first step in the second functional, once it is predicted to gain under 4 meV more in the first or 8 meV in the second, and that gain is counted. One that runs out of steps may have up to 50 meV left. The size correction (after Kumagai and Oba) uses a static permittivity of 9.4 to 14.1 by axis.", "Only the nearest neighbours are listed, so longer bonds may be left out.", "The remaining notes are on the crystal's structure and ground state.", "The gap in r²SCAN+rVV10 is typically 20 to 30% too narrow, by our tests.", "With spin–orbit coupling a gap in r²SCAN+rVV10 is usually too narrow, so it needn't be nearer the real one than the gap without."], "caution": "Some of these results are doubtful; see the notes after them.", "structure": {"cell": {"a": 11.956, "b": 6.483, "c": 7.385, "beta": 119.77}, "sites": [["Ga", "4a", 0, 0.0707, 0], ["Ga", "4a", 0.1481, 0.4065, 0.4809], ["Te", "4a", 0.3529, 0.3598, 0.0979], ["S", "4a", 0.0313, 0.4126, 0.1149], ["S", "4a", 0.1877, 0.0886, 0.6061]], "relaxed_in": "r²SCAN+rVV10", "starting_structure": "a calculated one from the Open Quantum Materials Database"}, "values": {"host_band_gap_eV": 2.53, "stable_charges": [2, 0, -2], "transition_levels": [{"charges": "+2/0", "above_valence_band_eV": 0.91, "below_conduction_band_eV": 1.62}, {"charges": "0/-2", "above_valence_band_eV": 1.74, "below_conduction_band_eV": 0.79}]}, "ground_state": {"method": "r²SCAN+rVV10", "program": "our DFT code", "energy_above_hull_meV_per_atom": 58, "magnetic_order": "none"}, "notes_on_the_results": {"notes": ["VASP then ran HSE06 on six of the defect's structures and on the perfect cell, with the atoms held. Those are the states that were stable in r²SCAN or might become so, and the hybrid hasn't tested any other charge. The valence-band top is the perfect cell's highest level, moved by r²SCAN's step from its k-point to the true top, and the gap of 2.5 eV is HSE06's by our DFT code. These values leave out spin–orbit coupling, which narrows the ground state's gap by 0.11 eV.", "As the Fermi level rises through the gap, the defect's charge goes from +2 to 0, then −2. (+2/0) lies 0.91 eV above the valence-band top and 1.62 eV below the conduction-band bottom. It takes more than one electron at once (negative U), and there the charge +1 lies 0.72 eV higher. (0/−2) lies 1.74 eV above the valence-band top and 0.79 eV below the conduction-band bottom. It takes more than one electron at once (negative U), and there the charge −1 lies 0.15 eV higher.", "Counting from the valence-band top, the study from r²SCAN+rVV10's energies, in the same gap, has (+2/0) at 0.76 eV; (0/−2) at 1.63 eV.", "At a charge of +2, one Ga atom nearby moves 1.1 Å away from the site, and then has 3 S at 2.22 to 2.40 Å and 1 Te at 2.66 Å, while one other Ga atom moves 0.8 Å away from the site. At a charge of 0, its 3 nearest Ga (at first 2.60 to 2.63 Å away) move by up to 0.7 Å outwards and 0.5 Å inwards. At a charge of −2, one Ga atom nearby moves 1.1 Å towards the site, and then has 2 S at 2.40 to 2.53 Å, 2 Ga at 2.54 to 2.73 Å and 1 Te at 2.92 Å, while one other Ga atom moves 0.6 Å.", "HSE06 often makes so wide a gap too narrow, by a few tenths of an eV or, in the widest, by over 2 eV, so levels may lie further from one edge or both than is given, and one just inside the true gap may be missed.", "The remaining notes are on the crystal's structure and ground state.", "The crystal lies 58 meV per atom above another structure of this formula, one from the Materials Project in space group I4_1md."]}, "run_times": {"this_property": ["Our DFT code, r²SCAN single point, 2 runs (10 atoms): 8 s (36 k-points) and 23 s (180 k-points) on 4 vCPUs (AMD EPYC).", "Our DFT code, r²SCAN single point with band energies (10 atoms, 36 k-points, bands at 90 k-points): 10 s on 16 vCPUs (AMD EPYC).", "Our DFT code, r²SCAN single point with band energies, 3 runs (10 atoms): from 8 s (36 k-points, bands at 5 k-points) to 23 s (100 k-points, bands at 4 k-points) on 4 vCPUs, summing to 42 s.", "Our DFT code, HSE06 single point with band energies (10 atoms, 36 k-points, bands at 1 k-point): 84 s on 16 vCPUs (Intel Xeon).", "Our DFT code, r²SCAN DFPT Γ-point phonons, permittivity and Born charges with their ground state (10 atoms, 60 k-points, further k-points of its own for the field's response): 44 s on 16 vCPUs (AMD EPYC).", "pydefect, finite-size charge corrections, 27 runs: 2 to 3 s each on 4 vCPUs, summing to 61 s.", "Its runs, timed or not, include those on the perfect crystal, and the semilocal search for the defect's structures."]}}